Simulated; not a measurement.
{"formula": "CdMn5Cl12", "space_group": "C2/m", "property": "relaxed structure and formation energy", "method": {"name": "r²SCAN+U+rVV10 (U = 1.7 eV on Mn)", "program": "dft", "known_error": "On oxides and halides with a U in our tests, it missed measured formation enthalpies by 0.03 eV per atom and volumes by 2% on average. Its competing phases and elements may have used any of our builds. Put on one zero, their energies agreed within 0.13 meV per atom in nine of ten, but about one magnetic run in fifty ended in another state."}, "notes": ["A learned potential took the relaxation's first steps, and DFT finished it. No distortion of lower symmetry was looked for, except any that an order of spins or orbitals brings, so the crystal may be unstable against one.", "The hull is built from a list of measured and predicted phases of these elements, in the same method. Most of those were relaxed by a learned potential and then loosely by DFT, which in a few left the potential's cell as it was.", "The energies of the metals with a U, and of O₂, F₂ and Cl₂, each have a shift that is fitted to measured formation enthalpies.", "A label such as Mn1 counts that element's sites, in the structure's order.", "The formation energy is relative to hcp Cd, Mn's fitted energy and Cl₂'s fitted energy.", "Our list of phases has no other structure of this formula, so none was compared.", "In our tests on five chlorides and bromides, the gap in r²SCAN with a U was up to 1.5 eV too narrow.", "r²SCAN+U+rVV10 can choose the wrong magnetic order, or give one to a crystal that really has none."], "caution": "Some of these results are doubtful; see the notes after them.", "values": {"formation_energy_eV_per_atom": -1.586, "energy_above_hull_meV_per_atom": 2, "band_gap_eV": 3.97, "density_g_per_cm3": 3.24, "volume_Å3_per_atom": 23.16, "magnetic_order": "ferrimagnetic", "kind_of_order_is_decided_in_this_method": false, "net_moment_μB_per_formula_unit": 5.0, "dimensions_of_bonding": 2, "is_polar": false, "nearest_neighbours_Å": {"Mn–Cl": 2.54, "Cd–Cl": 2.63}, "neighbours": {"Cd": "6 Cl at 2.63 Å [CdCl₆ octahedron, angles 86 to 94°]", "Mn1, Mn2 and Mn3": "6 Cl at 2.54 to 2.55 Å [MnCl₆ octahedron, angles 86 to 94°]", "Cl1 and Cl3": "3 Mn at 2.55 Å", "Cl2 and Cl4": "2 Mn at 2.54 Å and 1 Cd at 2.63 Å"}, "shortest_distances_of_other_pairs_Å": {"Mn–Mn": 3.71, "Cd–Mn": 3.71}, "lowest_mixture_of_other_formulas": [{"formula": "MnCl2", "space_group": "R-3m", "share_of_atoms": 0.833, "formation_energy_eV_per_atom": -1.635, "structure_is_from": "the Materials Project"}, {"formula": "CdCl2", "space_group": "R-3m", "share_of_atoms": 0.167, "formation_energy_eV_per_atom": -1.354, "structure_is_from": "the Materials Project"}], "energy_above_that_mixture_meV_per_atom": 2}, "structure": {"cell": {"a": 6.435, "b": 11.145, "c": 11.824, "beta": 79.55}, "sites": [["Cd", "2a", 0, 0, 0], ["Mn", "2d", 0, 0.5, 0.5], ["Mn", "4g", 0, 0.3334, 0], ["Mn", "4h", 0, 0.1667, 0.5], ["Cl", "4i", 0.206, 0, 0.3813], ["Cl", "4i", 0.3841, 0, 0.8781], ["Cl", "8j", 0.2063, 0.3335, 0.3814], ["Cl", "8j", 0.1311, 0.1717, 0.1219]], "relaxed_in": "r²SCAN+U+rVV10 (U = 1.7 eV on Mn)", "before_relaxation": {"source": "a guess, made by putting other elements into another crystal's structure, and relaxing or resizing it with learned potentials", "space_group": "C2/m", "cell": {"a": 6.427, "b": 11.145, "c": 12.863, "beta": 90.03}, "sites": [["Cd", "2a", 0, 0, 0], ["Mn", "2d", 0, 0.5, 0.5], ["Mn", "4g", 0, 0.3336, 0], ["Mn", "4h", 0, 0.1668, 0.5], ["Cl", "4i", 0.166, 0, 0.3932], ["Cl", "4i", 0.3464, 0, 0.8897], ["Cl", "8j", 0.1664, 0.3336, 0.393], ["Cl", "8j", 0.1723, 0.1731, 0.1101]]}}, "notes_on_the_results": {"notes": ["Through its 6 Cl, Cd shares edges with 6 Mn. Through their 6 Cl, Mn1 and Mn3 each share edges with 6 Mn. Through its 6 Cl, Mn2 shares edges with 3 Cd and 3 Mn.", "The strongest bonds, judged by their lengths, form layers, and the shortest contact between those is Cl–Cl at 3.66 Å.", "The magnetic order is undecided, since the lowest states are too close to rank with confidence.", "Occupations of the d shells' natural orbitals, out of 1 for each spin, with U = 1.7 eV on Mn: Mn1, majority 1.00 × 5 and minority 0.10, 0.09, 0.02 × 3; Mn2, majority 1.00 × 5 and minority 0.10 × 2, 0.02 × 3; Mn3, majority 1.00 × 5 and minority 0.10 × 2, 0.02 × 3.", "Whether the band gap is direct is left open, since the calculated cell is nearly 3 copies of a smaller one, whose bands it folds together."]}, "run_times": {"relaxation_and_ground_state": ["The learned potential PET-OMat, first guess at the structure, which DFT may not use (18 atoms): 7 s on 4 vCPUs (Intel Xeon).", "r²SCAN+U+rVV10 single point, 42 runs (spin-polarised): from 5 s (18 atoms, 24 k-points, light settings) to 46 s (72 atoms, 6 k-points, light settings) on 16 vCPUs, summing to 10 min.", "r²SCAN+U+rVV10 relaxation, 6 runs (spin-polarised): from 7 s (18 atoms, 24 k-points, 2 steps) to 93 s (36 atoms, 48 k-points, 2 steps) on 16 vCPUs, summing to 3.2 min.", "r²SCAN+U+rVV10 single point with band energies, 3 runs (18 atoms, 96 k-points, spin-polarised): from 34 s (bands at 30 k-points) to 62 s (bands at 77 k-points) on 16 vCPUs (Intel Xeon), summing to 2.5 min.", "Together these used 4.3 vCPU-hours."]}}